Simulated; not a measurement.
{"formula": "Li3Y3PaS8", "space_group": "R-3m", "property": "magnetic ground state among collinear orders", "method": {"name": "r²SCAN", "program": "dft", "known_error": "On compounds of Ce, Yb and the actinides in our tests, it told rightly whether a magnet has a net moment or is an antiferromagnet in 29 of 41, and gave moments to 30 of 43 that have no magnetic order. Its competing phases and elements may have used any of our builds. Put on one zero, their energies agreed within 0.13 meV per atom in nine of ten, but about one magnetic run in fifty ended in another state."}, "notes": ["The moments are spins alone, and a site's is that within a sphere whose radius is about 0.4 of its atom's shortest bond.", "The values with spin–orbit coupling rest on a further run, with no atom moved and the spins started along c. All the others leave it out.", "Few compounds of Pa have been made, so a missing competing phase is likelier than usual.", "A partly filled 5f shell has several states in r²SCAN, and a calculation can end in one that is up to 0.1 eV per atom above the lowest, with another gap and another ranking of the magnetic orders.", "The moments on protactinium are the spins alone, without the orbital moment, which opposes the spin and is usually as large or larger. The real moments on protactinium, and their order, may be quite different, or they may vanish.", "r²SCAN puts the filled 5f levels of protactinium too high and the empty ones too low, so the real gap may be much wider than r²SCAN's.", "The ground state's two gaps alone don't show whether spin–orbit coupling has inverted the bands.", "With spin–orbit coupling a gap in r²SCAN is usually too narrow, unless the bands are inverted, so it needn't be nearer the real one than the gap without."], "caution": "Some of these results are doubtful; see the notes after them.", "values": {"magnetic_order": "ferromagnetic", "kind_of_order_is_decided_in_this_method": false, "net_moment_μB_per_formula_unit": 1.0, "magnetisation_T": 0.035, "site_moments_μB": {"Pa": 0.88}, "with_spin_orbit": {"sizes_of_spin_moments_μB": {"Pa": 0.79}, "net_spin_moment_μB_per_formula_unit": 0.93}, "without_it_on_the_same_k_points": {"sizes_of_spin_moments_μB": {"Pa": 0.88}, "net_spin_moment_μB_per_formula_unit": 1.0}, "list_of_orders": [{"order": "spins opposed in 1/3 of the Pa–Pa pairs at 7.67 Å", "energy_meV_per_magnetic_atom": -0.2}, {"order": "spins opposed in 2/3 of the Pa–Pa pairs at 7.67 Å", "energy_meV_per_magnetic_atom": -0.2}, {"order": "spins opposed in all of the Pa–Pa pairs at 7.67 Å", "energy_meV_per_magnetic_atom": 0.0}, {"order": "parallel spins", "energy_meV_per_magnetic_atom": 0}]}, "structure": {"cell": {"a": 7.916, "c": 18.486}, "sites": [["Li", "9d", 0.5, 0, 0.5], ["Y", "9e", 0.5, 0, 0], ["Pa", "3a", 0, 0, 0], ["S", "6c", 0, 0, 0.2508], ["S", "18h", 0.1651, 0.8349, 0.0816]], "relaxed_in": "r²SCAN", "starting_structure": "a calculated one from the Alexandria database"}, "ground_state": {"method": "r²SCAN", "program": "dft", "energy_above_hull_meV_per_atom": 30}, "notes_on_the_results": {"notes": ["By their coarse meshes of k-points, the list's energies can be several meV off.", "The magnetic order is undecided, since the lowest states are too close to rank with confidence. One of them has opposed spins and no net moment, and the values are for another. The spins lie 7.7 Å or more apart and hardly couple, so they would be paramagnetic at all but the lowest temperatures.", "No state is clearly lower than this one, of those found from five collinear starts. The list's distances and energies, per Pa, are from rougher runs with fewer k-points, on the structure relaxed from parallel spins. With the full k-points, and relaxed only where that promised a gain, the best other state lies 0.2 meV per Pa lower. That is so slight that parallel spins are shown by convention. The gap depends on the order: in r²SCAN and on the same k-points, another state, with opposed spins and no net moment, has a gap that is 0.07 eV wider. The list leaves out the state without moments, which lies at +399."]}}